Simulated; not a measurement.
{"formula": "RbAg2ZnF5", "space_group": "Immm", "property": "refractive index and optical absorption", "method": {"name": "r²SCAN by independent particles, moved to HSE06's gap, without excitons, local fields, phonons or spin–orbit coupling", "program": "dft", "known_error": "In our tests on 54 crystals with direct gaps over 1.2 eV, it missed the refractive index measured below the gap by 3% on average, while Abbe numbers were about a quarter too high, and absorption near the edge was often only half the measured."}, "notes": ["The onsets share the error of HSE06's gap. In our tests on 80 compounds of Cu or Ag, HSE06 missed the measured gap by 0.35 eV on average, and was usually too narrow.", "The remaining notes are on the crystal's structure and ground state.", "r²SCAN puts Cu's and Ag's filled d levels too high, so such a compound's gap is typically 1 to 2 eV too narrow, and can close."], "caution": "Some of these results are doubtful; see the notes after them.", "structure": {"cell": {"a": 4.001, "b": 5.955, "c": 11.45}, "sites": [["Rb", "2a", 0, 0, 0], ["Ag", "4j", 0.5, 0, 0.2822], ["Zn", "2c", 0.5, 0.5, 0], ["F", "2d", 0.5, 0, 0.5], ["F", "8l", 0, 0.2348, 0.3719]], "relaxed_in": "r²SCAN", "starting_structure": "a calculated one from the Alexandria database"}, "values": {"refractive_index_at_long_wavelengths": 1.61, "electronic_permittivity": 2.59, "refractive_index_at_589_nm": 1.63, "refractive_index_at_589_nm_by_polarisation": {"along a": 1.62, "along b": 1.62, "along c": 1.64}, "birefringence_at_long_wavelengths": 0.014, "birefringence_at_589_nm": 0.015, "abbe_number": 50, "onset_of_direct_absorption_at_1_per_μm_eV": 4.39, "onset_above_band_gap_eV": 0.92, "onset_of_direct_absorption_at_10_per_μm_eV": 6.45, "direct_absorption_at_589_nm_per_μm": 0, "efficiency_of_an_ideal_solar_cell_0.5_μm_thick_by_direct_absorption_percent": 0.0}, "ground_state": {"method": "r²SCAN", "program": "dft", "energy_above_hull_meV_per_atom": 39, "magnetic_order": "none"}, "notes_on_the_results": {"notes": ["Every transition is moved up by 1.49 eV, which makes the least direct gap 3.58 eV, as in HSE06. The band gap in HSE06 is 3.47 eV, and without phonons nothing is absorbed between the two.", "The transition across r²SCAN's least direct gap, at Γ, is forbidden or nearly so: its Kane energy 2|p|²/m is under 0.01 eV. The first transition at that point whose mean Kane energy is 1 eV or more lies 2.41 eV higher.", "Direct absorption that is under 1 per μm, but can still matter in a thick piece, begins at the least direct gap of 3.58 eV.", "Some polarisation reaches 1 per μm at 4.16 eV, and at 4.52 eV all of them do, a spread of 0.36 eV. By axis, it is first reached at 4.52 eV along a, 4.16 eV along b and 4.43 eV along c.", "Up to 11 eV, the mean ε₂, smoothed by 0.1 eV, has a peak of 1.7 at 10.1 eV.", "Spin–orbit coupling, which is left out, narrows the band gap by 0.07 eV, and may move the onsets by as much."]}, "run_times": {"this_property": ["HSE06 single point with band energies (9 atoms, 72 k-points, bands at 3 k-points): 7 s on 16 vCPUs (AMD EPYC).", "r²SCAN single point with independent-particle optics (9 atoms, 128 k-points, 77 bands, k·p interpolation between the k-points): 38 s on 4 vCPUs (Intel Xeon).", "r²SCAN single point with independent-particle optics (9 atoms, 128 k-points, 1 k-point for the optics, 14 empty bands): 12 s on 4 vCPUs (Intel Xeon).", "Together these used 5.2 vCPU-minutes."]}}